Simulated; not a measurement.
{"formula": "Zr2TiGa2", "space_group": "Immm", "property": "plasma frequency and Fermi velocity", "method": {"name": "r²SCAN", "program": "The DFT code and BoltzTraP2 26.3.1", "known_error": "In our tests on 28 metals, its plasma frequencies missed the measured ones by 13% in the median and were mostly too high, most of all in the magnets Fe and FeSn, at 1.7 and 2.6 times the measured."}, "notes": ["BoltzTraP2 interpolated the bands from 1224 irreducible k-points. The sums over the Fermi surface are at 300 K, without spin–orbit coupling. The plasma frequency is Drude's, unscreened. All electrons are taken to have one mean free path λ, which isn't calculated. Correlations that make electrons heavier are left out.", "These are the figures of the magnetic order that is given, and can change much with that order."], "caution": "The crystal's structure or ground state is in some doubt; see the notes after the results.", "structure": {"cell": {"a": 3.896, "b": 5.849, "c": 8.367}, "sites": [["Zr", "4i", 0, 0, 0.2892], ["Ti", "2b", 0, 0.5, 0.5], ["Ga", "4g", 0, 0.2887, 0]], "relaxed_in": "r²SCAN", "starting_structure": "a calculated one from the Alexandria database"}, "values": {"plasma_frequency_eV": 2.14, "rms_fermi_velocity_1e5_m_per_s": 2.33, "resistivity_times_mean_free_path_1e-16_ohm_m2": 29.1, "lowest_plasma_frequency_eV": 1.33, "highest_plasma_frequency_eV": 2.63, "resistivity_times_mean_free_path_along_best_axis_1e-16_ohm_m2": 21.0, "resistivity_times_mean_free_path_along_worst_axis_1e-16_ohm_m2": 55.4}, "ground_state": {"method": "r²SCAN", "program": "dft", "energy_above_hull_meV_per_atom": 68, "magnetic_order": "antiferromagnetic", "kind_of_order_is_decided_in_this_method": false}, "notes_on_the_results": {"notes": ["The plasma frequency is 2.63 eV along b, 2.24 along a and 1.33 along c, with a root mean square of 2.14. On their own k-mesh, these sums have 0.61 states per eV and atom at the Fermi level.", "The resistivity times λ is 21.0 × 10⁻¹⁶ Ω m² along b, 26.9 along a and 55.4 along c, with a harmonic mean of 29.1.", "The remaining notes are on the crystal's structure and ground state.", "Another structure of this formula, one from Alexandria in space group P4/mbm, lies 64 meV per atom below the crystal.", "The magnetic order is undecided, since the lowest states are too close to rank with confidence. Only some starts reach its moments, and DFT often gives such a metal moments that the real one lacks, so this one's may not be real."]}, "run_times": {"this_property": ["r²SCAN single point with band energies, 8 runs (10 atoms, 432 k-points, spin-polarised): from 16 s (bands at 84 k-points) to 55 s (bands at 612 k-points) on 16 vCPUs, summing to 4.5 min.", "BoltzTraP2, band interpolation and Boltzmann transport, 4 runs (10 atoms, 14 bands): from 5 s (486 irreducible k-points) to 10 s (1,224 irreducible k-points) on 4 vCPUs (AMD EPYC), summing to 27 s.", "Together these used 74 vCPU-minutes."]}}